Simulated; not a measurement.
{"formula": "ScZr2C2", "space_group": "Immm", "property": "orbital make-up of the electronic states", "method": {"name": "r²SCAN, with Löwdin's projections of the states", "program": "our DFT code", "known_error": "In our tests on 61 crystals, our DFT code and VASP agreed within 0.05 eV on a centre and 1 point on a share nine times in ten, but another choice of orbitals often changes a share by 10 to 60% of itself, and typically moves a centre by 0.1 eV, or by 0.3 for an early metal's d and 0.7 for a metal's p."}, "notes": ["Our DFT code projects the states on free atoms' orbitals, made orthogonal by Löwdin's method, and our own script averages over energy, so counts and shares are approximate.", "A shell's centre is the mean energy of the middle 80% of its filled states, over all its element's atoms, and its marks are the means around their 10% and 90% points. Its count includes its share of the bonds, so a formally empty shell has one too.", "Energies are from the Fermi level, and states are counted down to −17 eV. A shell may have gaps between its marks, so its centre is a mean and needn't be a level. Weight in a distant band can pull a mark far out, and the centre too.", "Densities of states are of both spins, and are converged to about 5%, except beside narrow peaks and in dips. Those at the Fermi level are averaged over about 0.1 eV, so beside a steep edge they take in its tail.", "The rest of the states lies in shells that aren't named, such as most elements' outer s, or in no orbital, as between the atoms. Most metals' empty p shells aren't projected on, so their neighbours' counts and shares take in part of that weight.", "The d shell of Sc is wide enough to take in part of the neighbours' states, so its weight in the filled states and at the Fermi level can be too high."], "structure": {"cell": {"a": 3.367, "b": 4.698, "c": 9.919}, "sites": [["Sc", "2a", 0, 0, 0], ["Zr", "4i", 0, 0, 0.3211], ["C", "4j", 0.5, 0, 0.1705]], "relaxed_in": "r²SCAN", "starting_structure": "a calculated one from the Alexandria database"}, "values": {"filled_shells": {"Sc 3d": {"electrons_per_atom": 1.7, "centre_eV": -1.99, "lower_mark_eV": null, "upper_mark_eV": -0.3}, "Zr 4d": {"electrons_per_atom": 2.8, "centre_eV": null, "lower_mark_eV": null, "upper_mark_eV": -0.6}, "C 2p": {"electrons_per_atom": 3.4, "centre_eV": -2.75, "lower_mark_eV": -4.2, "upper_mark_eV": -1.7}}, "states_at_the_fermi_level_per_eV_per_atom": 0.43, "mean_states_per_eV_per_atom_in_ranges_from_the_fermi_level": {"−1.5 to 0 eV": 0.42, "−0.3 to 0 eV": 0.39, "0 to 0.3 eV": 0.41, "0 to 1.5 eV": 0.49}, "shares_at_the_fermi_level_percent": {"Zr 4d": 52, "Sc 3d": 33, "C 2p": 8, "the rest": 8}, "states_at_the_fermi_level_per_eV_per_atom_of_its_element": {"Sc 3d": 0.7, "Zr 4d": 0.55, "C 2p": 0.08}}, "ground_state": {"method": "r²SCAN", "program": "our DFT code", "energy_above_hull_meV_per_atom": 58, "magnetic_order": "none"}, "notes_on_the_results": {"notes": ["Part of Zr 4d lies far down, among the s bands, which pull its lower mark down to −7.7 eV, and can pull its centre too, which comes out at −2.60 eV, so neither is given as a value.", "Part of Sc 3d lies far down, among the s bands, which pull its lower mark down to −6.7 eV, so that isn't given as a value.", "Within 1.5 eV of the Fermi level the density of states, per eV and atom and averaged over about 0.1 eV, is highest (0.87) at −0.70 eV. It stays above half of that from −1.08 to −0.53 eV. Within 1.5 eV of the Fermi level it is lowest (0.16) at −1.40 eV."]}, "run_times": {"this_property": ["Our DFT code, r²SCAN single point with density of states (5 atoms, 11×11×11 k-mesh, 21×21×21 k-mesh for the density of states): 20 s on 16 vCPUs (AMD EPYC)."]}}